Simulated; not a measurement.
{"formula": "TlHoS2", "space_group": "R-3m", "property": "Bader charges", "method": {"name": "r²SCAN+rVV10, with Bader's analysis of the density", "program": "our DFT code", "known_error": "In our tests on ten compounds of lanthanides with 4f in the core, our DFT code's charge on the lanthanide was 0.03 to 0.08 e higher than VASP's, and no other element's differed by more."}, "notes": ["A Bader charge is not an oxidation state: in a salt it's usually smaller, and in an alloy it also counts how the atoms share the space.", "Our own script averages the atoms' charges, and gives any maximum of the density on a bond between two like atoms of a non-metal or metalloid to those atoms.", "The values leave out spin–orbit coupling.", "The remaining notes are on the crystal's structure and ground state.", "Ho is calculated as trivalent, with its 4f electrons held in the core, so their moment and levels are left out. Its PAW file is pslibrary's, regenerated with an added f projector that was set by agreement with VASP.", "The gap in r²SCAN+rVV10 is typically 20 to 30% too narrow, by our tests.", "With spin–orbit coupling a gap in r²SCAN+rVV10 is usually too narrow, so it needn't be nearer the real one than the gap without.", "The ground state's values with spin–orbit coupling are our DFT code's without it, plus the changes that VASP finds in r²SCAN, since our DFT code can't add it with our PAW files that hold 4f electrons in the core."], "caution": "The crystal's structure or ground state is in some doubt; see the notes after the results.", "structure": {"cell": {"a": 3.963, "c": 22.383}, "sites": [["Tl", "3a", 0, 0, 0], ["Ho", "3b", 0, 0, 0.5], ["S", "6c", 0, 0, 0.233]], "relaxed_in": "r²SCAN+rVV10", "starting_structure": "a calculated one from the Materials Project"}, "values": {"mean_charges_e": {"Tl": 0.62, "Ho": 1.95, "S": -1.28}, "mean_basin_volumes_Å3": {"Tl": 29.1, "Ho": 15.2, "S": 28.6}}, "ground_state": {"method": "r²SCAN+rVV10", "program": "our DFT code", "energy_above_hull_meV_per_atom": 0, "magnetic_order_without_4f_moments": "none"}, "notes_on_the_results": {"notes": ["The remaining notes are on the crystal's structure and ground state.", "The ground state's band edges weren't searched for again with spin–orbit coupling, so its gap with that may be too wide."]}, "run_times": {"this_property": ["Our DFT code, r²SCAN+rVV10 single point with Bader charges (4 atoms, 400 k-points): 8 s on 4 vCPUs (AMD EPYC)."]}}